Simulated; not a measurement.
{"material": "amorphous SiO₂/largely crystalline HfO₂ with an oxide layer of 75% Be and 25% Ce", "family": "dipole layers between amorphous silica and largely crystalline hafnia", "design": {"dopant": "Be", "codopant": "Ce", "share": 25}, "added_cations_1e14_per_cm2": {"Be": 5.44, "Ce": 1.81}, "method": "Learned potentials made this structure. NEP89 quenched the two films, and PET-MAD relaxed them, and then, with every mass set to 25 u, melted the middle of the stack at 5000 K, held it at 3200 K for 4.5 ps, cooled it to 1400 K in 9 ps and then to 100 K, and relaxed it. r²SCAN at 500 eV (PAW, Γ point, dipole correction) then relaxed it for up to 12 steps, towards 0.12 eV/Å. Atoms tagged 0 stayed where the potentials put them, and those tagged 2 moved as one body. The undoped stacks' and crystalline oxides' values were calculated beforehand in the DFT code, with the same PAW files. A threshold shift is the vacuum step of a blank, which is the same stack with a layer of HfO₂, less this stack's.", "check_against_measurements": "This method missed its check: for six elements, differences between mean shifts were 0.32 V off, where 0.25 was allowed and predicting no change gives 0.44. That supports a large change's direction, and not its size. The other quantities are unchecked. No measured shift was compared for Be. No measured shift was compared for Ce.", "limits": "There is no silicon channel, gate metal or fixed charge, and the layer was put at the interface by hand. The potentials have no explicit long-range electrostatics. PET-MAD's energies favour large dipoles more than r²SCAN's do, so it probably exaggerates differences between layers. The slab's free faces can set its gap. The melt's height is fixed by an assumed volume for each oxide, which the added thickness mostly repeats.", "note": "This is one small glass. Its step scatters from glass to glass by 0.6 to 1.2 V, depending on the layer, so only the mean of many is a prediction. A state's shares are as the DFT code divides it among the atoms, and another division would give other shares.", "zero_of_the_shifts": "The blank only adds HfO₂ to HfO₂, which should shift nothing, yet its vacuum step lies 0.26 ± 0.05 V from that of the stack with no layer, for an unknown cause. So the zero of these shifts is unsure by about that much, and those from the blank were mostly more negative than the measured ones. This layer's mean shift is negative from the blank and positive from the stack with no layer, so the calculation doesn't show which way it moves a threshold.", "threshold_shift_of_all_cells_V": {"mean": -0.1, "standard_error": 0.067, "cells": 124, "mean_from_the_stack_with_no_layer": 0.153}, "r2SCAN": {"vacuum_step_hafnia_less_silica_eV": -1.978, "slab_gap_eV": 1.9, "highest_filled_state_shares": {"O": 0.93, "Si": 0.04, "Hf": 0.01, "Ce": 0.01, "Be": 0.01}, "lowest_empty_state_shares": {"O": 0.04, "Si": 0.0, "Hf": 0.0, "Ce": 0.95, "Be": 0.0}, "threshold_shift_V": 0.55, "largest_force_left_eV_per_angstrom": 0.292, "dopants": {"Be": {"effective_coordination_number": 3.74, "oxygen_bond_angstrom": 1.629, "share_of_its_oxygens_on_Si": 0.45, "share_of_its_oxygens_on_Hf": 0.55}, "Ce": {"effective_coordination_number": 5.02, "oxygen_bond_angstrom": 2.209, "share_of_its_oxygens_on_Si": 0.55, "share_of_its_oxygens_on_Hf": 0.27}}, "Si_O_Si_bridges": 37, "oxygens_on_one_Si": 22, "O_O_bonds": 0}, "structure_from_the_learned_potentials": {"cell_angstrom": [10.5, 10.5, 28.0], "elements": "O Si Si Si O O O Si O O O Si Si O Si O Si Si Si O Si O O Si O O O Si Si O O O O O Si O O Si O O Si O O O O Si O O Si O O O O Si O Si O O O Si Si O O Si O O O O O O O O O O O O O O O Hf O O O Hf O O O Hf O O Hf O Hf O O O O Hf O O O Hf O O Hf O O Hf Hf Hf O O O Hf O Hf O O O O O Hf Hf Hf Hf O O O Hf Hf O O Hf O O O Hf Hf Hf O Hf O O O O Ce O O O O Be Be O Ce O O O Be Be O Be Be", "tags": "001111000001101110010001101001100011101001111100110101001111100011011110122121111112121212212111211222211221211221212212121221111222122211212221111111111111111111", "positions_angstrom": [[3.377, 3.662, 5.835], [4.443, 4.417, 6.819], [6.957, 6.281, 9.034], [4.617, 2.196, 11.52], [7.016, 5.097, 12.797], [1.905, 5.253, 12.301], [4.053, 10.207, 8.284], [3.452, 9.07, 7.281], [10.32, 10.194, 5.648], [0.429, 7.787, 6.932], [9.6, 4.135, 7.146], [6.165, 8.99, 11.813], [5.104, 10.473, 9.495], [0.727, 4.237, 5.191], [5.604, 8.844, 14.707], [4.642, 1.338, 10.163], [4.334, 4.413, 14.507], [1.226, 7.245, 8.28], [0.24, 4.218, 8.265], [5.724, 3.558, 14.384], [5.361, 7.169, 6.763], [0.87, 9.965, 8.103], [9.397, 2.346, 5.158], [1.573, 6.905, 15.974], [10.496, 2.734, 12.112], [4.699, 8.564, 6.376], [8.515, 1.759, 10.53], [9.644, 3.925, 5.559], [10.428, 0.563, 8.778], [0.341, 7.497, 12.719], [6.668, 0.235, 9.096], [4.219, 6.012, 6.696], [7.773, 5.666, 7.791], [6.551, 6.678, 5.771], [8.363, 3.891, 16.613], [4.117, 3.627, 10.972], [10.114, 3.778, 9.689], [0.819, 9.331, 6.603], [6.122, 2.496, 12.084], [2.749, 7.837, 8.118], [1.814, 3.294, 6.038], [8.096, 6.802, 10.034], [3.559, 1.543, 12.526], [5.075, 9.306, 10.638], [3.05, 3.489, 14.482], [3.24, 6.038, 12.004], [6.019, 4.172, 6.426], [0.948, 5.666, 8.376], [7.94, 0.264, 10.117], [7.55, 9.785, 11.368], [9.992, 1.498, 7.525], [4.798, 3.73, 18.535], [1.41, 1.772, 5.627], [4.498, 4.657, 9.798], [2.364, 9.515, 6.152], [7.235, 5.285, 6.281], [1.345, 8.436, 15.398], [8.248, 2.878, 13.59], [0.826, 7.826, 9.779], [10.012, 2.453, 10.639], [6.816, 3.494, 13.181], [4.112, 3.984, 8.343], [5.928, 7.349, 8.291], [10.37, 1.303, 5.944], [6.061, 5.096, 9.714], [4.415, 5.559, 13.181], [1.483, 3.366, 7.636], [9.202, 10.149, 9.325], [0.58, 1.386, 9.979], [10.462, 2.753, 14.565], [3.72, 5.943, 10.427], [8.346, 4.826, 5.165], [9.58, 3.868, 17.732], [3.3, 5.331, 21.025], [10.299, 0.08, 21.022], [8.731, 7.937, 13.913], [6.799, 7.858, 20.835], [8.984, 6.683, 19.042], [4.55, 5.188, 15.907], [3.136, 2.537, 18.664], [1.606, 9.107, 18.08], [1.572, 1.276, 19.235], [6.38, 0.842, 17.398], [10.3, 3.857, 22.41], [9.092, 0.306, 14.836], [8.548, 2.563, 22.782], [8.436, 1.691, 19.17], [1.549, 1.194, 21.304], [8.368, 5.221, 15.71], [5.049, 7.816, 22.79], [3.3, 3.855, 22.407], [5.748, 9.569, 13.266], [5.051, 1.192, 21.304], [1.603, 6.559, 19.287], [1.433, 3.723, 18.489], [4.174, 9.245, 15.277], [3.298, 2.604, 20.821], [2.691, 9.92, 16.398], [4.751, 6.541, 19.114], [1.553, 5.003, 22.841], [3.299, 0.077, 21.019], [8.549, 6.449, 21.322], [1.549, 2.563, 22.775], [6.892, 6.912, 17.458], [7.866, 7.22, 15.606], [8.55, 10.26, 22.838], [10.3, 5.333, 21.029], [10.346, 2.037, 18.58], [10.298, 9.112, 22.417], [0.151, 5.406, 18.612], [3.084, 7.66, 12.179], [5.05, 2.562, 22.776], [10.292, 2.608, 20.823], [10.339, 9.272, 14.26], [5.05, 5.002, 22.84], [3.235, 7.886, 18.709], [10.29, 7.86, 20.836], [8.547, 7.817, 22.797], [8.179, 9.126, 18.474], [6.798, 2.606, 20.822], [2.911, 7.03, 16.894], [8.549, 1.196, 21.307], [5.445, 5.447, 17.601], [5.052, 6.444, 21.318], [6.801, 3.855, 22.41], [8.374, 2.314, 16.183], [10.027, 0.28, 17.638], [1.523, 0.425, 15.15], [1.456, 8.519, 11.535], [3.3, 9.111, 22.414], [6.802, 5.331, 21.027], [1.551, 10.258, 22.835], [10.137, 8.595, 18.199], [5.048, 10.258, 22.836], [1.547, 7.816, 22.789], [8.551, 5.004, 22.842], [8.15, 0.003, 16.7], [6.548, 2.373, 18.7], [6.8, 9.11, 22.416], [3.483, 1.196, 17.181], [1.55, 6.446, 21.318], [6.8, 0.078, 21.022], [3.297, 7.856, 20.833], [6.047, 7.217, 14.546], [1.414, 5.868, 14.815], [1.746, 1.962, 13.641], [7.031, 4.042, 17.579], [4.262, 9.404, 18.003], [9.307, 8.598, 16.32], [0.774, 10.072, 12.642], [4.851, 0.352, 17.902], [5.929, 6.324, 13.095], [9.879, 5.096, 13.06], [8.754, 6.543, 12.046], [6.382, 7.402, 12.008], [0.309, 6.685, 17.088], [6.841, 9.197, 15.731], [9.749, 3.52, 13.311], [9.078, 1.95, 14.744], [4.893, 1.292, 19.259], [7.649, 7.653, 18.644], [0.869, 5.72, 13.36]]}, "structure_after_r2SCAN": {"cell_angstrom": [10.5, 10.5, 28.0], "elements": "O Si Si Si O O O Si O O O Si Si O Si O Si Si Si O Si O O Si O O O Si Si O O O O O Si O O Si O O Si O O O O Si O O Si O O O O Si O Si O O O Si Si O O Si O O O O O O O O O O O O O O O Hf O O O Hf O O O Hf O O Hf O Hf O O O O Hf O O O Hf O O Hf O O Hf Hf Hf O O O Hf O Hf O O O O O Hf Hf Hf Hf O O O Hf Hf O O Hf O O O Hf Hf Hf O Hf O O O O Ce O O O O Be Be O Ce O O O Be Be O Be Be", "tags": "001111000001101110010001101001100011101001111100110101001111100011011110122121111112121212212111211222211221211221212212121221111222122211212221111111111111111111", "positions_angstrom": [[3.377, 3.662, 5.835], [4.443, 4.417, 6.819], [6.937, 6.28, 9.028], [4.385, 2.241, 11.56], [6.698, 5.177, 12.834], [1.701, 5.179, 12.12], [4.053, 10.207, 8.284], [3.452, 9.07, 7.281], [10.32, 10.194, 5.648], [0.429, 7.787, 6.932], [9.6, 4.135, 7.146], [6.035, 9.08, 11.794], [5.036, 10.514, 9.509], [0.727, 4.237, 5.191], [5.206, 9.026, 14.627], [4.5, 1.305, 10.267], [3.999, 4.635, 14.446], [1.226, 7.245, 8.28], [0.24, 4.218, 8.265], [5.379, 3.744, 14.468], [5.361, 7.169, 6.763], [0.87, 9.965, 8.103], [9.397, 2.346, 5.158], [1.228, 7.007, 15.793], [10.2, 2.756, 12.159], [4.699, 8.564, 6.376], [8.399, 1.812, 10.491], [9.644, 3.925, 5.559], [10.428, 0.563, 8.778], [0.054, 7.225, 12.358], [6.587, 0.323, 9.108], [4.219, 6.012, 6.696], [7.773, 5.666, 7.791], [6.551, 6.678, 5.771], [7.676, 4.243, 16.722], [4.011, 3.674, 10.937], [10.099, 3.78, 9.684], [0.819, 9.331, 6.603], [5.848, 2.523, 12.237], [2.749, 7.837, 8.118], [1.814, 3.294, 6.038], [8.024, 6.844, 10.063], [3.229, 1.687, 12.525], [5.002, 9.292, 10.573], [2.752, 3.656, 14.499], [2.987, 6.071, 11.87], [6.019, 4.172, 6.426], [0.948, 5.666, 8.376], [7.87, 0.304, 10.104], [7.433, 9.866, 11.385], [9.992, 1.498, 7.525], [3.986, 4.1, 18.452], [1.41, 1.772, 5.627], [4.444, 4.699, 9.782], [2.364, 9.515, 6.152], [7.235, 5.285, 6.281], [0.939, 8.566, 15.337], [7.916, 3.016, 13.732], [0.753, 7.886, 9.706], [9.897, 2.474, 10.628], [6.485, 3.601, 13.279], [4.112, 3.984, 8.343], [5.928, 7.349, 8.291], [10.37, 1.303, 5.944], [6.015, 5.126, 9.734], [4.149, 5.672, 13.086], [1.483, 3.366, 7.636], [9.157, 10.188, 9.34], [0.497, 1.389, 10.034], [10.144, 2.874, 14.656], [3.621, 5.988, 10.351], [8.346, 4.826, 5.165], [8.616, 4.341, 18.09], [2.5, 5.734, 20.996], [9.499, 0.483, 20.993], [8.56, 8.08, 14.028], [5.999, 8.262, 20.806], [8.4, 7.15, 18.846], [4.09, 5.559, 15.742], [2.371, 2.834, 18.568], [0.957, 9.396, 17.917], [0.784, 1.674, 19.224], [5.66, 1.198, 17.343], [9.5, 4.26, 22.382], [8.577, 0.592, 15.044], [7.748, 2.967, 22.754], [7.623, 2.024, 19.166], [0.75, 1.597, 21.276], [7.859, 5.492, 15.75], [4.249, 8.219, 22.762], [2.5, 4.259, 22.379], [5.458, 9.711, 13.177], [4.251, 1.596, 21.276], [0.77, 7.086, 19.24], [0.676, 4.041, 18.315], [3.754, 9.43, 15.167], [2.498, 3.008, 20.793], [2.192, 10.075, 16.278], [4.045, 6.916, 19.142], [0.754, 5.407, 22.813], [2.5, 0.481, 20.99], [7.75, 6.852, 21.293], [0.749, 2.966, 22.747], [6.228, 7.184, 17.393], [7.504, 7.505, 15.641], [7.75, 10.663, 22.81], [9.5, 5.736, 21.001], [9.539, 2.466, 18.583], [9.499, 9.516, 22.389], [-0.468, 5.795, 18.366], [2.762, 7.682, 12.084], [4.25, 2.965, 22.748], [9.492, 3.012, 20.795], [9.918, 9.665, 14.436], [4.25, 5.406, 22.812], [2.534, 8.219, 18.705], [9.491, 8.263, 20.807], [7.747, 8.22, 22.768], [7.413, 9.493, 18.474], [5.998, 3.01, 20.794], [2.439, 7.183, 16.932], [7.749, 1.6, 21.279], [4.676, 5.848, 17.542], [4.252, 6.848, 21.29], [6.001, 4.259, 22.381], [8.017, 2.666, 16.384], [9.316, 0.604, 17.822], [0.971, 0.546, 15.059], [1.117, 8.545, 11.506], [2.5, 9.515, 22.385], [6.002, 5.735, 20.998], [0.751, 10.662, 22.807], [9.496, 9.111, 18.477], [4.249, 10.662, 22.808], [0.747, 8.22, 22.76], [7.752, 5.408, 22.814], [7.468, 0.294, 16.819], [5.756, 2.736, 18.652], [6.0, 9.514, 22.388], [2.773, 1.463, 17.112], [0.75, 6.849, 21.29], [6.001, 0.482, 20.993], [2.498, 8.26, 20.805], [5.717, 7.423, 14.499], [1.368, 6.104, 14.52], [1.443, 2.238, 13.637], [6.183, 4.32, 17.413], [3.599, 9.714, 17.956], [8.858, 8.83, 16.542], [0.204, 9.971, 12.646], [4.122, 0.702, 17.856], [5.655, 6.457, 13.077], [9.64, 5.084, 13.116], [8.477, 6.541, 12.129], [6.236, 7.5, 12.029], [-0.099, 6.533, 16.666], [6.397, 9.442, 15.691], [9.424, 3.563, 13.372], [8.706, 2.197, 14.933], [4.118, 1.647, 19.21], [7.043, 7.969, 18.46], [0.644, 5.794, 13.135]]}, "run_times": ["melt and quench of 2 cells with the learned potential PET-MAD, 64 runs (162 atoms): 1,854 to 4,591 s each on 4 vCPUs (AMD EPYC, Intel Xeon).", "r²SCAN relaxation, 128 runs (162 atoms): 320 to 6,192 s each on 16 vCPUs (AMD EPYC, Intel Xeon).", "HSE06 single point, 4 runs (162 atoms): 455 to 1,738 s each on 16 vCPUs (AMD EPYC, Intel Xeon)."]}